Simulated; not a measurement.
{"formula": "Hf6CuSb2", "space_group": "P-62m", "property": "electric field gradients and quadrupole couplings", "method": {"name": "r²SCAN", "program": "dft", "known_error": "In our tests on 74 crystals, 83 quadrupole couplings of various elements lay typically 10% from the measured ones, and within 25% four times in five, though small ones can be far off."}, "notes": ["The gradients are for atoms at rest. Vzz is the tensor's principal value of largest size. A coupling is the size of eQVzz/h, for the isotope's tabulated quadrupole moment Q (Stone, IAEA, INDC(NDS)-0833, 2021). A site's number counts its element's sites in the structure's order.", "Spin–orbit coupling is left out, which can move the gradients at and beside Hf and Sb. In our tests it moved some heavy elements' by next to nothing, and Bi's in Bi₂Se₃ by over half."], "caution": "Some of these results are doubtful; see the notes after them.", "values": {"sites": {"Hf1": {"Vzz_1e21_V_per_m2": -16.1, "asymmetry": 0.9, "isotope": "177Hf", "quadrupole_coupling_size_MHz": 1310, "highest_NQR_line_MHz": 256}, "Hf2": {"Vzz_1e21_V_per_m2": 6.91, "asymmetry": 0.27, "isotope": "177Hf", "quadrupole_coupling_size_MHz": 563, "highest_NQR_line_MHz": 120}, "Cu": {"Vzz_1e21_V_per_m2": -1.13, "asymmetry": 0.0, "Vzz_axis": "along c", "isotope": "63Cu", "quadrupole_coupling_size_MHz": 6.03, "highest_NQR_line_MHz": 3.02}, "Sb": {"Vzz_1e21_V_per_m2": 0.87, "asymmetry": 0.0, "isotope": "121Sb", "quadrupole_coupling_size_MHz": 11.4, "highest_NQR_line_MHz": 3.41}}}, "structure": {"cell": {"a": 7.616, "c": 3.715}, "sites": [["Hf", "3f", 0.3996, 0, 0], ["Hf", "3g", 0.7592, 0, 0.5], ["Cu", "1a", 0, 0, 0], ["Sb", "2d", "1/3", "2/3", 0.5]], "relaxed_in": "r²SCAN", "starting_structure": "a calculated one from the Alexandria database"}, "ground_state": {"method": "r²SCAN", "program": "dft", "energy_above_hull_meV_per_atom": 0, "magnetic_order": "none"}, "notes_on_the_results": {"notes": ["By Löwdin's projections, Cu's d orbitals hold 9.53 electrons, and dxy + dx²−y² − (dxz + dyz)/2 − dz² is +0.04, with z along the axis of Vzz. These counts move charge from anions to cations, so they compare only between sites with like neighbours, and to about 0.03 electron. A positive imbalance makes Vzz more positive, but uneven p orbitals, which aren't counted, often outweigh it.", "At Hf1, Hf2 and Sb, a coarser mesh of k-points may change the gradient by up to a quarter, or by 0.04 × 10²¹ V/m² where it is small.", "Where the asymmetry is near 1, Vzz's sign and axis say little."]}, "run_times": {"this_property": ["r²SCAN single point with electric field gradients (9 atoms, 2,662 k-points): 43 s on 16 vCPUs (AMD EPYC).", "r²SCAN single point with electric field gradients (9 atoms, 1,377 k-points): 83 s on 4 vCPUs (AMD EPYC).", "r²SCAN single point (9 atoms, 637 k-points): 63 s on 4 vCPUs (AMD EPYC).", "Together these used 21 vCPU-minutes."]}}